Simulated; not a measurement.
{"formula": "BiFeO3", "space_group": "R3c", "property": "relaxed structure and ground state", "method": {"name": "vdW-DF-cx", "program": "VASP 6.6.1", "in_general": "The crystal is relaxed with density functional theory in VASP, a plane-wave PAW code, using vdW-DF-cx, a nonlocal van der Waals functional, with spin. DFT starts from a learned potential's guess (PET-MAD or PET-OMat) where that lies near the starting structure, and from the starting structure too where the guess goes far. A few collinear magnetic orders are tried wherever a moment survives, and the relaxation keeps the starting symmetry unless such an order lowers it. All this is at 0 K, for perfectly ordered crystals, without zero-point energy, spin–orbit coupling or a Hubbard U. VASP gives the energies, forces and stresses, and our own optimiser moves the atoms and the cell, with the stress corrected for the finite cutoff.", "caveats": ["Spin–orbit coupling, which is left out, may narrow or close this gap. In our tests on 266 insulators with bismuth, pooled over methods from PBE and r²SCAN to hybrids and G₀W₀, it took 0.45 eV off the gap in the median, and up to 1.7.", "This functional's exchange is a GGA's, which makes a magnetic insulator's gap far too narrow, or closes it. In our test rev-vdW-DF2 gave NiCl₂ 1.0 eV, where HSE06 gave 4.2."]}, "notes": ["This functional's exchange is a GGA's, which makes a magnetic insulator's gap far too narrow, or closes it. In our test rev-vdW-DF2 gave NiCl₂ 1.0 eV, where HSE06 gave 4.2."], "values": {"volume_Å3_per_atom": 12.17, "density_g_per_cm3": 8.53, "formation_energy_eV_per_atom": -1.334, "band_gap_eV": 0.9, "least_direct_gap_eV": 0.91, "magnetic_order": "antiferromagnetic", "net_spin_moment_μB_per_formula_unit": 0.0, "largest_atomic_spin_moment_μB": 3.43}, "structure": {"cell": {"a": 5.561, "c": 13.636}, "sites": [["Bi", "6a", 0, 0, 0], ["Fe", "6a", 0, 0, 0.2281], ["O", "18b", 0.1023, 0.3506, 0.2917]], "relaxed_in": "vdW-DF-cx", "starting_structure": "a measured one from the Crystallography Open Database", "before_relaxation": {"space_group": "R3c", "cell": {"a": 5.579, "c": 13.869}, "sites": [["Bi", "6a", 0, 0, 0], ["Fe", "6a", 0, 0, 0.2202], ["O", "18b", 0.1136, 0.3514, 0.2852]]}}, "measured": ["Measured at 298 K: a = 5.579 Å and c = 13.869 Å (Palewicz et al., Acta Crystallographica B, 2007; COD 2102909). The relaxed volume is 2.3% smaller. In the measured cell, the relaxed fractional coordinates put every atom within 0.08 Å of its measured place."], "notes_on_the_results": {"notes": ["Relaxed BiFeO₃: space group R3c, 10 atoms in the primitive cell, 12.17 Å³ per atom, 8.53 g/cm³", "Neighbours: Bi has 6 O (3 at 2.32 and 3 at 2.44 Å). Fe has 6 O (3 at 1.94 and 3 at 2.11 Å) [FeO₆ octahedron, angles 80 to 102°]. O has 2 Fe at 1.94 and 2.11 Å and 2 Bi at 2.32 and 2.44 Å. The shortest Bi–Fe distance is 3.11 Å, Bi–Bi 3.93 Å and Fe–Fe 3.93 Å.", "Formation energy: −1.334 eV per atom, from rhombohedral Bi (space group R-3m), ferromagnetic bcc Fe (space group Im-3m) and O₂ molecules.", "Magnetism: antiferromagnetic, with no net moment. Spins are opposed in all of the Fe–Fe pairs at 3.93 Å and in none at 5.56 Å. The spins form alternating (001) layers, 2.3 Å apart. The pairs that O bridges at over 140° are Fe–O–Fe at 3.93 Å (152°), all opposed. The moments within atomic spheres, whose radii are about 0.4 of each atom's shortest bond and so grow with it, are Fe ±3.43, O ±0.07 μB.", "This is the lowest state found from 22 collinear starts. On one structure close to the final one, rougher runs with fewer k-points give the states these energies in meV per Fe, by the share of Fe–Fe pairs that are opposed: this order (all at 3.93 Å), −377; 2/3 at 3.93 Å, −261; half at 3.93 Å, −193; 1/3 at 3.93 Å, −145; parallel, 0. With each relaxed and with the full k-points, this state lies 268 meV per Fe below parallel spins. In the list, the states at −145 and 0 are metals.", "The starting symmetry leaves electrons in a partly filled degenerate level, so strains that split it were tried too, and led to this state. Parallel spins weren't found with it split alike, so the difference between the two isn't a coupling of spins alone, and isn't counted as one.", "Band gap (vdW-DF-cx): 0.90 eV, indirect, from a point near k = (0.02, 0.01, 1.21) to the zone-boundary point k = (0, 0, 1.5). At their nearest, the two edges' k-points lie 0.14 Å⁻¹ apart. The least direct gap is 0.91 eV, at a point near k = (0, 0, 1.29). Spin–orbit coupling, which is left out, may narrow or close this gap. In our tests on 266 insulators with bismuth, pooled over methods from PBE and r²SCAN to hybrids and G₀W₀, it took 0.45 eV off the gap in the median, and up to 1.7. Here k is in the reciprocal axes of the conventional cell."]}, "run_times": {"this_calculation": ["VASP, vdW-DF-cx single point, 21 runs (10 atoms): from 51 s (50 k-points, spin-polarised, light settings) to 3.7 min (432 k-points, spin-polarised) on 16 vCPUs, summing to 39 min.", "VASP, vdW-DF-cx single point, 10 runs (20 atoms, spin-polarised, light settings): from 1.7 min to 5.7 min (both of those: 64 k-points) on 32 vCPUs, summing to 31 min.", "The learned potential PET-OMat, finite-difference Hessian to precondition DFT's relaxation, 4 runs (10 atoms): 7 to 10 s each on 4 vCPUs (AMD EPYC), summing to 36 s.", "VASP, vdW-DF-cx relaxation, 4 runs (10 atoms, spin-polarised): from 6.0 min (108 k-points, 6 steps) to 19 min (196 k-points, 9 steps) on 16 vCPUs, summing to 53 min.", "VASP, vdW-DF-cx single point with band energies (10 atoms, 162 k-points, bands at 569 k-points, spin-polarised): 13 min on 16 vCPUs (AMD EPYC).", "Together these used 45 vCPU-hours."]}}